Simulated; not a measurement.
{"formula": "V6RuRh", "space_group": "Cmmm", "property": "relaxed structure and formation energy", "method": {"name": "r²SCAN", "program": "dft", "known_error": "On alloys and other crystals with few anions or none in our tests, it missed measured formation enthalpies by 0.05 eV per atom and volumes by 1.5% on average. Its competing phases and elements may have used any of our builds. Put on one zero, their energies agreed within 0.13 meV per atom in nine of ten, but about one magnetic run in fifty ended in another state."}, "notes": ["A learned potential took the relaxation's first steps, and DFT finished it. No distortion of lower symmetry was looked for, except any that an order of spins or orbitals brings, so the crystal may be unstable against one.", "The hull is built from a list of measured and predicted phases of these elements, in the same method. Most of those were relaxed by a learned potential and then loosely by DFT, which in a few left the potential's cell as it was.", "In our tests the cohesive energies of 22 transition metals missed by 0.4 eV per atom on average, and a compound carries its elements' errors in proportion.", "The states at the Fermi level are averaged over about 0.1 eV.", "A label such as V1 counts that element's sites, in the structure's order.", "The formation energy is relative to bcc V, hcp Ru and fcc Rh.", "Our list of phases has no other structure of this formula, so none was compared."], "values": {"formation_energy_eV_per_atom": -0.316, "energy_above_hull_meV_per_atom": 38, "cohesive_energy_eV_per_atom": 5.29, "band_gap_eV": 0.0, "states_at_fermi_level_per_eV_per_atom": 0.75, "unenhanced_sommerfeld_coefficient_mJ_per_K2_per_mol_of_atoms": 1.76, "density_g_per_cm3": 8.02, "volume_Å3_per_atom": 13.19, "magnetic_order": "none", "dimensions_of_bonding": 3, "is_polar": false, "nearest_neighbours_Å": {"V–Ru": 2.56, "V–V": 2.57, "V–Rh": 2.58}, "neighbours": {"V1": "10 V (4 at 2.58, 2 at 2.97 and 4 at 2.98 Å), 2 Ru at 2.58 Å and 2 Rh at 2.58 Å", "V2": "2 Ru at 2.56 Å, 10 V at 2.57 to 3.03 Å and 2 Rh at 2.59 Å", "V3": "10 V (8 at 2.57 to 2.59 and 2 at 2.97 Å), 2 Rh at 2.98 Å and 2 Ru at 2.99 Å", "Ru": "12 V (4 at 2.56, 4 at 2.58 and 4 at 2.99 Å) and 2 Rh at 2.97 Å", "Rh": "12 V (4 at 2.58, 4 at 2.59 and 4 at 2.98 Å) and 2 Ru at 2.97 Å"}, "lowest_mixture_of_other_formulas": [{"formula": "V3Rh", "space_group": "Pm-3n", "share_of_atoms": 0.5, "formation_energy_eV_per_atom": -0.365, "structure_is_from": "the Materials Project"}, {"formula": "V3Ru", "space_group": "Immm", "share_of_atoms": 0.5, "formation_energy_eV_per_atom": -0.341, "structure_is_by_analogy": true}], "energy_above_that_mixture_meV_per_atom": 38}, "structure": {"cell": {"a": 5.931, "b": 8.446, "c": 4.212}, "sites": [["V", "4e", 0.25, 0.25, 0], ["V", "4h", 0.2445, 0, 0.5], ["V", "4j", 0, 0.2509, 0.5], ["Ru", "2a", 0, 0, 0], ["Rh", "2b", 0.5, 0, 0]], "relaxed_in": "r²SCAN", "before_relaxation": {"source": "a calculated one from the Alexandria database", "space_group": "Cmmm", "cell": {"a": 5.969, "b": 8.492, "c": 4.245}, "sites": [["V", "4e", 0.25, 0.25, 0], ["V", "4h", 0.2443, 0, 0.5], ["V", "4j", 0, 0.2509, 0.5], ["Ru", "2a", 0, 0, 0], ["Rh", "2b", 0.5, 0, 0]]}}, "notes_on_the_results": {"notes": ["No lower state came from starting with parallel or opposed spins."]}, "run_times": {"relaxation_and_ground_state": ["The learned potential PET-OMat, first guess at the structure, which DFT may not use (8 atoms): 12 s on 4 vCPUs (AMD EPYC).", "r²SCAN single point, 14 runs (8 atoms): from 9 s (288 k-points, light settings) to 85 s (288 k-points, spin-polarised, light settings) on 4 vCPUs (Intel Xeon), summing to 8.3 min.", "r²SCAN single point, 5 runs (16 atoms, spin-polarised, light settings): from 11 s (144 k-points) to 32 s (180 k-points) on 16 vCPUs (Intel Xeon), summing to 1.9 min.", "r²SCAN relaxation, 2 runs (8 atoms): 8 s (441 k-points, 6 steps) and 14 s (900 k-points, 4 steps) on 16 vCPUs (Intel Xeon).", "r²SCAN single point with band energies (8 atoms, 420 k-points, bands at 346 k-points): 15 s on 16 vCPUs (Intel Xeon).", "Together these used 74 vCPU-minutes."]}}